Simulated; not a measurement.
{"formula": "CaZnPb", "space_group": "P6_3/mmc", "property": "Bader charges", "method": {"name": "r²SCAN, with Bader's analysis of the density", "program": "our DFT code", "known_error": "In our tests on over 100 crystals, our DFT code's and VASP's mean charges of an element differed by 0.01 e in the median, and by about 0.3 e at most, in perchlorates, where our DFT code's match a calculation with all the electrons."}, "notes": ["A Bader charge is not an oxidation state: in a salt it's usually smaller, and in an alloy it also counts how the atoms share the space.", "Our own script averages the atoms' charges, and gives any maximum of the density on a bond between two like atoms of a non-metal or metalloid to those atoms.", "Electrons between the atoms, as in an electride, count as an atom's unless the density has a maximum there.", "The values leave out spin–orbit coupling.", "The remaining notes are on the crystal's structure and ground state.", "A real form can lie above another if it is made at high pressure or temperature. DFT can also misrank two forms, as r²SCAN puts rutile above anatase, and hcp Co above bcc."], "values": {"mean_charges_e": {"Ca": 1.41, "Zn": -0.15, "Pb": -1.26}, "mean_basin_volumes_Å3": {"Ca": 15.7, "Zn": 22.2, "Pb": 40.5}}, "structure": {"cell": {"a": 4.623, "c": 8.476}, "sites": [["Ca", "2a", 0, 0, 0], ["Zn", "2c", "1/3", "2/3", 0.25], ["Pb", "2d", "1/3", "2/3", 0.75]], "relaxed_in": "r²SCAN", "starting_structure": "a calculated one from the Materials Project"}, "ground_state": {"method": "r²SCAN", "program": "our DFT code", "energy_above_hull_meV_per_atom": 45, "magnetic_order": "none"}, "notes_on_the_results": {"notes": ["The remaining notes are on the crystal's structure and ground state.", "The crystal lies 45 meV per atom above another structure of this formula, one from the Materials Project in space group P6_3mc.", "Spin–orbit coupling takes the ground state's density of states at the Fermi level from 0.08 to 0.11 per eV per atom."]}, "run_times": {"this_property": ["Our DFT code, r²SCAN single point with Bader charges (6 atoms, 726 k-points): 13 s on 4 vCPUs (AMD EPYC)."]}}